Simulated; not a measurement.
{"formula": "Sr6Mg7H26", "space_group": "C2/m", "property": "elastic stiffness", "method": {"name": "r²SCAN, from the stresses under small strains with the atoms relaxed, at 0 K", "program": "dft", "known_error": "In our tests of r²SCAN on semiconductors and insulators without moments, the bulk modulus was typically 6% from the measured one (167 crystals), and the shear modulus 4%, mostly too high (57)."}, "notes": ["The remaining notes are on the crystal's structure and ground state.", "The measured crystal that matches it was made under high pressure, and may be only metastable at normal pressure.", "The gap in r²SCAN is typically 20 to 30% too narrow, by our tests."], "caution": "Some of these results are doubtful; see the notes after them.", "structure": {"cell": {"a": 18.14, "b": 5.618, "c": 11.55, "beta": 128.45}, "sites": [["Sr", "4i", 0.1443, 0, 0.4064], ["Sr", "4i", 0.1598, 0, 0.9018], ["Sr", "4i", 0.3512, 0, 0.8455], ["Mg", "2a", 0, 0, 0], ["Mg", "4h", 0, 0.2441, 0.5], ["Mg", "4i", 0.2783, 0, 0.2901], ["Mg", "4i", 0.4844, 0, 0.2207], ["H", "4i", 0.0931, 0, 0.5771], ["H", "4i", 0.1291, 0, 0.1684], ["H", "4i", 0.3503, 0, 0.0764], ["H", "4i", 0.3849, 0, 0.6708], ["H", "4i", 0.4122, 0, 0.4231], ["H", "8j", 0.0124, 0.2264, 0.6789], ["H", "8j", 0.0263, 0.2535, 0.9162], ["H", "8j", 0.2452, 0.2588, 0.6193], ["H", "8j", 0.2483, 0.2662, 0.8537]], "relaxed_in": "r²SCAN", "starting_structure": "a measured one, of the deuterated compound, from the Crystallography Open Database"}, "values": {"bulk_modulus_GPa": null, "shear_modulus_GPa": null, "young_modulus_GPa": null, "poisson_ratio": null, "elastically_stable": null, "elastic_constants_GPa": null, "density_g_per_cm3": 2.6}, "ground_state": {"method": "r²SCAN", "program": "dft", "energy_above_hull_meV_per_atom": 3, "magnetic_order": "none"}, "notes_on_the_results": {"notes": ["A strain of about 1% moves atoms by up to 0.36 Å, too far for the stresses to be taken as linear in it, so there are no reliable elastic constants. The crystal is very soft along that motion, or unstable. Atoms of the site H7, counting that element's sites in the structure's order, move furthest, one of them roughly along [120], under the strain ε₂ = +1%, ε₄ = −1.5% (x along a and y in the plane of a and b).", "A linear fit to the stresses all the same gives, in GPa, C₁₁ = 79.9, C₁₂ = 22.9, C₁₃ = 23.6, C₂₂ = 84.3, C₂₃ = 22.1, C₃₃ = 67.2, C₄₄ = 12.2, C₅₅ = 24.6, C₆₆ = 28.7, C₁₅ = −10.2, C₂₅ = 7.2, C₃₅ = −3.9, C₄₆ = −10.3 (atoms relaxed under strains of about 1%, x along a and y in the plane of a and b). Hill's mean of those gives a bulk modulus of 40.6 GPa and a shear modulus of 20.5 GPa. These numbers may be far off, and don't count as results."]}, "run_times": {"this_property": ["r²SCAN relaxation in a fixed cell for the elastic constants, 8 runs (39 atoms, 45 k-points): from 17 s (4 steps) to 36 s (5 steps) on 16 vCPUs (AMD EPYC), summing to 3.4 min."]}}